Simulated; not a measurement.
{"formula": "La2Pd3CuGa4", "space_group": "P-4m2", "property": "plasma frequency and Fermi velocity", "method": {"name": "r²SCAN", "program": "The DFT code and BoltzTraP2 26.3.1", "known_error": "In our tests on 28 metals, its plasma frequencies missed the measured ones by 13% in the median and were mostly too high, most of all in the magnets Fe and FeSn, at 1.7 and 2.6 times the measured."}, "notes": ["BoltzTraP2 interpolated the bands from 660 irreducible k-points. The sums over the Fermi surface are at 300 K, without spin–orbit coupling. The plasma frequency is Drude's, unscreened. All electrons are taken to have one mean free path λ, which isn't calculated. Correlations that make electrons heavier are left out."], "values": {"plasma_frequency_eV": 4.47, "rms_fermi_velocity_1e5_m_per_s": 4.78, "resistivity_times_mean_free_path_1e-16_ohm_m2": 12.4, "lowest_plasma_frequency_eV": 3.31, "highest_plasma_frequency_eV": 4.94, "resistivity_times_mean_free_path_along_best_axis_1e-16_ohm_m2": 9.94, "resistivity_times_mean_free_path_along_worst_axis_1e-16_ohm_m2": 24.4}, "structure": {"cell": {"a": 4.4, "c": 10.001}, "sites": [["La", "2g", 0, 0.5, 0.2474], ["Pd", "1a", 0, 0, 0], ["Pd", "2g", 0, 0.5, 0.6296], ["Cu", "1b", 0.5, 0.5, 0], ["Ga", "1c", 0.5, 0.5, 0.5], ["Ga", "1d", 0, 0, 0.5], ["Ga", "2g", 0, 0.5, 0.8795]], "relaxed_in": "r²SCAN", "starting_structure": "a calculated one from the Alexandria database"}, "ground_state": {"method": "r²SCAN", "program": "dft", "energy_above_hull_meV_per_atom": 13, "magnetic_order": "none"}, "notes_on_the_results": {"notes": ["The plasma frequency is 4.94 eV in the ab plane and 3.31 along c, with a root mean square of 4.47. On their own k-mesh, these sums have 0.65 states per eV and atom at the Fermi level.", "The resistivity times λ is 9.94 × 10⁻¹⁶ Ω m² in the ab plane and 24.4 along c, with a harmonic mean of 12.4."]}, "run_times": {"this_property": ["r²SCAN single point with band energies (10 atoms, 256 k-points, bands at 50 k-points): 33 s on 4 vCPUs (AMD EPYC).", "r²SCAN single point with band energies, 6 runs (10 atoms, 256 k-points): from 16 s (bands at 126 k-points) to 41 s (bands at 320 k-points) on 16 vCPUs (AMD EPYC), summing to 2.9 min.", "BoltzTraP2, band interpolation and Boltzmann transport, 4 runs (10 atoms, 8 bands): from 4 s (50 irreducible k-points) to 7 s (660 irreducible k-points) on 4 vCPUs (AMD EPYC), summing to 21 s.", "Together these used 50 vCPU-minutes."]}}